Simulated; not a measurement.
{"formula": "Pd4SbAs", "space_group": "Cmc2_1", "property": "relaxed structure and formation energy", "method": {"name": "r²SCAN", "program": "dft", "known_error": "On compounds other than oxides and halides in our tests, it missed measured formation enthalpies by 0.06 eV per atom and volumes by 1.6% on average. Its competing phases and elements may have used any of our builds. Put on one zero, their energies agreed within 0.13 meV per atom in nine of ten, but about one magnetic run in fifty ended in another state."}, "notes": ["A learned potential took the relaxation's first steps, and DFT finished it. No distortion of lower symmetry was looked for, except any that an order of spins or orbitals brings, so the crystal may be unstable against one.", "The values with spin–orbit coupling rest on a further run, with no atom moved. All the others leave it out.", "The hull is built from a list of measured and predicted phases of these elements, in the same method. Most of those were relaxed by a learned potential and then loosely by DFT, which in a few left the potential's cell as it was.", "In our tests the cohesive energies of 22 transition metals missed by 0.4 eV per atom on average, and a compound carries its elements' errors in proportion.", "The states at the Fermi level are averaged over about 0.1 eV.", "A label such as Pd1 counts that element's sites, in the structure's order.", "The formation energy is relative to fcc Pd (ferromagnetic in r²SCAN, unlike the real metal; the moments lower that metal by about 10 meV per Pd atom), rhombohedral Sb and black As (not its usual form).", "Our list of phases has no other structure of this formula, so none was compared."], "structure": {"cell": {"a": 3.546, "b": 16.667, "c": 6.753}, "sites": [["Pd", "4a", 0, 0.0332, 0], ["Pd", "4a", 0, 0.1701, 0.4076], ["Pd", "4a", 0, 0.3346, 0.5706], ["Pd", "4a", 0, 0.4174, 0.1782], ["Sb", "4a", 0, 0.2022, 0.7965], ["As", "4a", 0, 0.4443, 0.8167]], "relaxed_in": "r²SCAN", "before_relaxation": {"source": "a calculated one from the Open Quantum Materials Database", "space_group": "Cmc2_1", "cell": {"a": 3.42, "b": 17.227, "c": 6.87}, "sites": [["Pd", "4a", 0, 0.0349, 0], ["Pd", "4a", 0, 0.1706, 0.3976], ["Pd", "4a", 0, 0.3337, 0.5582], ["Pd", "4a", 0, 0.4177, 0.1703], ["Sb", "4a", 0, 0.2037, 0.7802], ["As", "4a", 0, 0.4441, 0.8061]]}}, "values": {"formation_energy_eV_per_atom": -0.418, "energy_above_hull_meV_per_atom": 0, "cohesive_energy_eV_per_atom": 4.05, "band_gap_eV": 0.0, "states_at_fermi_level_per_eV_per_atom": 0.27, "unenhanced_sommerfeld_coefficient_mJ_per_K2_per_mol_of_atoms": 0.63, "density_g_per_cm3": 10.36, "volume_Å3_per_atom": 16.63, "magnetic_order": "none", "formation_energy_with_spin_orbit_eV_per_atom": -0.411, "band_gap_with_spin_orbit_eV": 0.0, "states_at_fermi_level_with_spin_orbit_per_eV_per_atom": 0.27, "dimensions_of_bonding": 3, "is_polar": true, "nearest_neighbours_Å": {"Pd–As": 2.47, "Pd–Sb": 2.64}, "neighbours": {"Pd1": "4 As (2 at 2.62 and 2 at 2.80 Å), 6 Pd (2 at 2.87, 2 at 2.88 and 2 at 2.92 Å) and 1 Sb at 3.13 Å", "Pd2": "2 As at 2.67 Å, 3 Sb (1 at 2.68 and 2 at 2.87 Å) and 5 Pd (2 at 2.89, 2 at 2.93 and 1 at 2.96 Å)", "Pd3": "1 As at 2.47 Å, 3 Sb (2 at 2.64 and 1 at 2.68 Å) and 6 Pd at 2.87 to 2.99 Å", "Pd4": "2 As at 2.48 and 2.49 Å (102° apart), 2 Sb at 2.78 Å and 7 Pd at 2.88 to 2.99 Å", "Sb": "9 Pd at 2.64 to 3.13 Å", "As": "9 Pd at 2.47 to 2.80 Å"}, "shortest_distances_of_other_pairs_Å": {"Sb–Sb": 3.55}, "lowest_mixture_of_other_formulas": [{"formula": "Pd8Sb3", "space_group": "R-3c", "share_of_atoms": 0.564, "formation_energy_eV_per_atom": -0.45, "structure_is_from": "the Materials Project"}, {"formula": "Pd16SbAs5", "space_group": "P-1", "share_of_atoms": 0.282, "formation_energy_eV_per_atom": -0.391}, {"formula": "PdAs2", "space_group": "Pa-3", "share_of_atoms": 0.154, "formation_energy_eV_per_atom": -0.345, "structure_is_from": "the Materials Project"}], "energy_above_that_mixture_meV_per_atom": 0}, "notes_on_the_results": {"notes": ["Through its 4 As, Pd1 shares edges with 8 Pd, and corners with 16 Pd (Pd–As–Pd 66 to 141°). Through their 2 As, Pd2 and Pd4 each share edges with 2 Pd, and corners with 12 Pd (Pd–As–Pd 68 to 141°). Through its 1 As, Pd3 shares corners with 8 Pd (Pd–As–Pd 66 to 137°). That count leaves out Sb.", "The relaxed crystal is itself among the listed phases, one from OQMD.", "No lower state came from starting with parallel spins.", "Its electrons could fill whole bands, but these overlap the next by at least 0.78 eV."]}, "run_times": {"relaxation_and_ground_state": ["The learned potential PET-MAD, first guess at the structure, which DFT may not use (12 atoms): 13 s on 4 vCPUs (AMD EPYC).", "r²SCAN single point, 4 runs (12 atoms): from 18 s (200 k-points, light settings) to 45 s (200 k-points, spin-polarised, light settings) on 4 vCPUs (AMD EPYC), summing to 2.1 min.", "r²SCAN single point (12 atoms, 450 k-points): 15 s on 16 vCPUs (AMD EPYC).", "r²SCAN relaxation (12 atoms, 240 k-points, 6 steps): 41 s on 16 vCPUs (AMD EPYC).", "r²SCAN single point with band energies (12 atoms, 240 k-points, bands at 209 k-points): 27 s on 16 vCPUs (AMD EPYC).", "r²SCAN single point with density of states (12 atoms, 135 k-points, 1,080-point k-mesh for the density of states): 20 s on 16 vCPUs (AMD EPYC).", "r²SCAN+SOC single point with density of states (12 atoms, 135 k-points, 1,080-point k-mesh for the density of states): 91 s on 16 vCPUs (AMD EPYC).", "Together these used 61 vCPU-minutes."]}}